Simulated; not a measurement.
{"formula": "Zr2As", "space_group": "P-62m", "property": "optical response and colour of a metal", "method": {"name": "r²SCAN", "program": "dft", "known_error": "In our tests on 21 metals, its reflectance near 633 nm missed the measured one by 4 percentage points in the median, but by 19 to 28 in copper, TiN and AuAl₂, and in an earlier test by 38 in VN."}, "notes": ["The spectrum is that of independent particles, without local fields or spin–orbit coupling. The free electrons' damping isn't calculated, but taken as 0.1 eV. The transitions between bands are smeared by 0.1 eV, and their lifetimes, which would smooth peaks and dips, are left out.", "A reflectance is a flat surface's at normal incidence, and the colour is that of its mirror reflection in daylight. They and ε are means over polarisations. The film is free-standing and has that mean ε, and the sunlight is AM1.5G. The sphere is far smaller than the wavelength, and a value for a range is a mean over photon energy.", "The lowest plasmon is taken as the first energy at which ε₁ rises through zero with an ε₂ under 2, or under 5 if that zero is sharp. The strongest peak of energy loss can lie far higher. Over 8 eV ε₁ often grazes zero, so the plasmon can be many eV wide, and another zero could have counted. Its energy hasn't been tested against measurement."], "caution": "The crystal's structure or ground state is in some doubt; see the notes after the results.", "structure": {"cell": {"a": 7.338, "c": 3.839}, "sites": [["Zr", "3f", 0.4091, 0, 0], ["Zr", "3g", 0.7449, 0, 0.5], ["As", "1a", 0, 0, 0], ["As", "2d", "1/3", "2/3", 0.5]], "relaxed_in": "r²SCAN", "starting_structure": "a calculated one from the Alexandria database"}, "values": {"unscreened_plasma_energy_of_free_electrons_eV": 2.32, "least_unscreened_plasma_energy_over_polarisations_eV": 2.07, "polarisation_of_plasmon_and_onset": "across c", "lowest_plasmon_eV": 18.3, "interband_onset_eV": null, "reflectance_percent": {"450 nm": 41, "550 nm": 62, "633 nm": 64, "650 nm": 65}, "permittivity_at_633_nm": {"ε1": -8.1, "ε2": 27}, "interband_ε2": {"0.5 eV": 45, "0.75 eV": 33, "1 eV": 33, "1.25 eV": 37, "1.5 eV": 38, "2 eV": 26, "3 eV": 9.7, "5 eV": 8.2}, "plasmonic_quality_−ε1/ε2_at_633_nm": 0.3, "colour_CIELAB": {"L*": 82, "a*": -3, "b*": 18, "C*": 18}, "sunlight_absorbed_by_an_opaque_piece_percent": 42, "daylight_through_a_10_nm_film_percent": 24, "width_of_hyperbolic_range_eV": 0.0, "absorption_of_a_small_sphere_in_water_um2_per_um3": {"400 to 700 nm": 18, "700 to 1350 nm": 3.2}, "mean_interband_ε2_from_800_to_2500_nm": 36}, "ground_state": {"method": "r²SCAN", "program": "dft", "energy_above_hull_meV_per_atom": 46, "magnetic_order": "none"}, "notes_on_the_results": {"notes": ["The free electrons' plasma energy is 2.32 eV (2.4 across c and 2.1 along c). The plasmon is given for light polarised across c, where the crystal conducts best. That polarisation's ε₁ first rises through zero at 0.43 eV, but with an ε₂ of 56 that is too damped to count as a plasmon. The lowest zero that is sharp, or has little loss, is the plasmon at 18.30 eV.", "Up to 8 eV, the mean ε₂ of the transitions between bands has local peaks of 41 at 1.6 eV, 16 at 4.3 eV and 9.7 at 6.4 eV. For light polarised across c, the ε₂ of the transitions between bands is already over 1 at 0.3 eV, the lowest energy that is looked at, so no onset is given. A clear window, in which it stays under 1 just above the plasmon, is looked for only where the plasmon lies under 5 eV.", "At 633 nm, depending on the polarisation, it reflects 65% across c and 62% along c, a contrast of 3 points.", "Between 0.5 and 5 eV, a small sphere of it in water absorbs with its most prominent peak at 2.64 eV, where its cross-section for each volume is 28 μm² per μm³ and ε is −2.1 + 9.0i for the polarisation that absorbs most. By 5 eV that cross-section has risen further, to 66. The sphere's plasmon needs ε₁ near −3.5 and a small ε₂.", "From 5.23 eV to 6.07 eV, ε₁ is negative for one polarisation and positive for another, and that is the widest of several such stretches. But to count as hyperbolic it has to be larger in size than ε₂ in both, and no such range is 0.05 eV wide. Within that stretch it comes nearest at 5.52 eV, where ε is 1.6 + 7.3i across c and −1.9 + 8.6i along c.", "The remaining notes are on the crystal's structure and ground state.", "Another structure of this formula, one built by analogy with a form of Hf₂As, in space group Pnnm, lies 44 meV per atom below the crystal."]}, "run_times": {"this_property": ["r²SCAN single point with independent-particle optics (9 atoms, 396 k-points, 143 bands, k·p interpolation between the k-points): 3.3 min on 4 vCPUs (Intel Xeon)."]}}